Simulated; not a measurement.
{"material": "amorphous Si₇₈P₂₂ oxide", "family": "silicate glasses and oxynitrides", "design": {"base": "Si", "second": "P", "second_percent": 22, "third": null, "third_percent": 0, "fourth": null, "fourth_percent": 0, "nitrogen": 0}, "nominal_atomic_percent": {"O": 67.85, "P": 7.07, "Si": 25.08}, "method": "One cell of this glass, which learned potentials quenched from the melt and DFT then relaxed. One cell's values scatter about the glass's. Springs kept the hot anions from pairing. So fast a quench leaves more disorder than a real glass has, and the composition may really crystallise or unmix. VASP then calculated the cells in r²SCAN+rVV10 at one k-point, without spin. A cell counts as relaxed if no force is over 0.15 eV/Å. A learned potential proposes how the ions follow a strain or a field, and directions in which it slides are pinned. That can leave one cell's modulus a fifth too high. The moduli are Voigt's averages, an upper bound. Neighbours are counted within 1.32 times the cation's usual distance to its three nearest anions, and their means are over the cations. The mean bond length averages each kind of bond's median. The formation energy is from the elements' crystals and molecules, whose runs had their own cutoff and k-meshes, with no correction. The electrons' responses are plain r²SCAN's. The spectrum is of independent electrons on a finer mesh, with the empty bands raised by HSE06's shift. Tauc's line is fitted where α is 30,000 to 200,000 per cm, and no gap is given where it ends well below the cells' lowest transitions. The index is at 633 nm, from ε∞ in a finite field, with that spectrum's dispersion.", "check_against_measurements": {"summary": "Against measurements on dense films and bulk glasses of oxides and oxynitrides, this method's mean error, and its root-mean-square error in a change, were: density 1% low and 5% (45 cases); Young's modulus 18% low and 21% (29 cases); index 1% high and 3% (34 cases); dielectric constant κ 3% low and 37% (76 cases); Tauc gap 13% low and 23% (31 cases, and 1 with no value). Over amorphous materials of all sorts, they were 1% high and 2% for 50 bond lengths, and 1% high and 13% for 53 coordination numbers. No formation energy or thermal conductivity was compared.", "properties": {"density": {"bar": "met", "least_change_taken_as_resolved": "12%"}, "Young's modulus": {"bar": "missed, with an error in a change of 21% (23% among films), against a bar of 11% and 64% for predicting no change", "least_change_taken_as_resolved": "26%"}, "refractive index": {"bar": "missed, with an error in a change of 4.1% among films, against a bar of 3.5% and 19% for predicting no change", "least_change_taken_as_resolved": "7%"}, "dielectric constant κ": {"bar": "missed, with an error in a change of 37% (45% among films), against a bar of 15% and 90% for predicting no change", "least_change_taken_as_resolved": "57%"}, "Tauc gap": {"bar": "missed, with an error in a change of 23%, against a bar of 9% and 39% for predicting no change", "least_change_taken_as_resolved": "26%"}, "mean bond length": {"bar": "missed, with an error in a change of 2.7% among films, against a bar of 2% and 22% for predicting no change", "least_change_taken_as_resolved": "4%"}, "mean coordination number": {"bar": "missed, with an error in a change of 13% (15% among films), against a bar of 10% and 69% for predicting no change", "least_change_taken_as_resolved": "17%"}}}, "atoms_in_the_cell": {"O": 70, "P": 8, "Si": 25}, "density_g_per_cm3": 2.352, "youngs_modulus_gpa": 64.884, "mean_coordination": 4.03, "mean_bond_length_angstrom": 1.598, "formation_energy_ev_per_atom": -2.786, "bulk_modulus_gpa": 35.562, "shear_modulus_gpa": 27.128, "failures": [], "structure_from_the_learned_potential": {"cubic_cell_side_angstrom": 11.392, "positions_angstrom": {"O": [[6.516, 10.421, 8.074], [8.433, 0.396, 9.442], [7.626, 8.522, 3.66], [0.952, 9.108, 4.875], [5.631, 3.363, 7.297], [11.191, 7.069, 0.812], [1.371, 0.384, 1.375], [0.112, 0.233, 4.551], [9.982, 2.035, 3.743], [8.949, 11.276, 4.507], [3.679, 2.641, 10.149], [5.186, 8.132, 4.353], [8.975, 9.582, 8.086], [0.411, 0.239, 9.564], [4.362, 5.035, 8.949], [8.669, 6.196, 7.229], [11.082, 10.154, 0.148], [7.737, 2.678, 8.271], [10.187, 8.633, 3.38], [11.065, 5.533, 5.896], [6.266, 5.912, 3.682], [11.155, 10.402, 6.852], [1.97, 2.907, 0.684], [4.201, 3.605, 4.116], [3.734, 6.177, 3.986], [10.835, 4.413, 3.522], [6.515, 10.368, 5.006], [10.415, 11.332, 2.376], [2.071, 9.833, 10.563], [3.266, 2.054, 6.192], [5.452, 0.97, 9.121], [6.802, 1.33, 6.396], [5.8, 2.454, 2.42], [7.774, 3.623, 5.897], [0.682, 6.813, 3.708], [11.338, 9.077, 9.104], [8.855, 7.452, 10.817], [3.142, 0.433, 8.247], [7.656, 3.391, 1.253], [10.24, 3.049, 1.493], [10.254, 2.004, 8.385], [9.174, 6.693, 4.708], [4.082, 6.519, 10.938], [8.784, 6.817, 2.019], [3.749, 4.985, 6.357], [1.113, 1.52, 7.316], [9.388, 5.109, 0.141], [10.523, 7.897, 6.803], [6.021, 5.951, 7.181], [7.08, 8.124, 6.287], [1.798, 4.61, 4.638], [0.996, 9.363, 2.351], [2.35, 4.9, 10.38], [4.729, 11.11, 6.628], [6.434, 7.541, 11.37], [4.787, 7.232, 2.043], [3.991, 0.221, 11.182], [5.135, 1.054, 4.382], [7.554, 9.499, 10.298], [0.855, 2.47, 2.897], [4.279, 9.055, 0.317], [9.036, 2.668, 10.572], [1.049, 2.783, 9.636], [2.184, 11.143, 6.006], [2.658, 6.945, 8.866], [7.136, 7.44, 8.957], [4.38, 9.859, 9.227], [5.346, 4.418, 0.824], [3.309, 1.637, 2.62], [5.949, 2.081, 11.389]], "P": [[7.047, 2.808, 6.859], [10.83, 3.024, 2.899], [6.104, 3.203, 1.099], [3.301, 5.947, 9.702], [5.106, 6.785, 3.518], [2.569, 1.001, 6.936], [7.51, 7.963, 10.36], [10.124, 0.398, 3.844]], "Si": [[4.57, 2.203, 3.456], [7.848, 10.393, 8.905], [0.285, 10.585, 1.569], [1.944, 1.801, 1.834], [0.381, 1.613, 8.749], [3.649, 10.1, 10.64], [2.273, 3.29, 10.54], [10.501, 9.21, 7.728], [4.855, 7.576, 0.475], [6.616, 8.791, 4.875], [5.812, 0.281, 5.597], [0.55, 10.138, 10.158], [9.043, 3.609, 0.459], [0.761, 10.525, 5.602], [8.854, 1.92, 9.16], [4.924, 11.058, 8.247], [0.428, 5.413, 4.472], [9.727, 6.637, 0.675], [4.738, 1.476, 10.453], [4.922, 4.823, 7.432], [8.917, 7.619, 3.404], [9.84, 6.572, 6.174], [3.392, 4.789, 4.807], [7.243, 6.941, 7.366], [0.382, 8.404, 3.516]]}}, "structure_relaxed_by_dft": {"cubic_cell_side_angstrom": 11.348, "positions_angstrom": {"O": [[6.495, 10.36, 8.055], [8.387, 0.408, 9.418], [7.584, 8.462, 3.631], [0.995, 8.988, 4.809], [5.588, 3.376, 7.32], [11.153, 7.196, 0.929], [1.365, 0.377, 1.372], [0.184, 0.168, 4.494], [9.957, 1.96, 3.81], [8.997, 11.128, 4.591], [3.636, 2.662, 10.059], [5.164, 8.098, 4.382], [8.972, 9.557, 8.061], [0.441, 0.238, 9.492], [4.332, 5.082, 8.948], [8.618, 6.121, 7.231], [11.003, 10.15, 0.124], [7.706, 2.698, 8.237], [10.143, 8.567, 3.379], [11.017, 5.451, 5.894], [6.233, 5.883, 3.71], [11.165, 10.307, 6.793], [1.9, 2.898, 0.637], [4.234, 3.61, 4.116], [3.706, 6.16, 3.999], [10.746, 4.349, 3.527], [6.527, 10.343, 4.971], [10.351, 11.264, 2.382], [2.065, 9.8, 10.563], [3.279, 2.013, 6.118], [5.437, 0.98, 9.069], [6.75, 1.355, 6.383], [5.839, 2.506, 2.389], [7.688, 3.652, 5.87], [0.66, 6.714, 3.666], [11.322, 9.021, 9.066], [8.819, 7.372, 10.794], [3.146, 0.425, 8.185], [7.55, 3.622, 1.098], [10.075, 2.951, 1.555], [10.205, 1.966, 8.298], [9.125, 6.626, 4.706], [4.021, 6.561, 10.92], [8.744, 6.731, 2.02], [3.68, 4.953, 6.364], [1.127, 1.491, 7.233], [9.573, 5.082, 0.163], [10.473, 7.818, 6.79], [5.952, 5.969, 7.142], [7.101, 8.104, 6.274], [1.783, 4.531, 4.598], [0.995, 9.32, 2.314], [2.314, 4.923, 10.347], [4.732, 11.044, 6.583], [6.406, 7.512, 11.338], [4.783, 7.215, 2.074], [3.971, 0.268, 11.137], [5.144, 1.049, 4.316], [7.565, 9.448, 10.274], [0.819, 2.444, 2.862], [4.295, 9.071, 0.368], [9.037, 2.676, 10.52], [1.027, 2.808, 9.523], [2.224, 11.048, 5.96], [2.615, 6.972, 8.847], [7.115, 7.399, 8.942], [4.359, 9.826, 9.212], [5.14, 4.423, 0.858], [3.32, 1.705, 2.556], [5.906, 2.162, 11.311]], "P": [[6.99, 2.829, 6.843], [10.742, 2.959, 2.922], [6.025, 3.283, 1.062], [3.258, 5.98, 9.687], [5.079, 6.758, 3.546], [2.576, 0.966, 6.864], [7.493, 7.916, 10.34], [10.117, 0.328, 3.87]], "Si": [[4.591, 2.226, 3.414], [7.834, 10.35, 8.876], [0.267, 10.54, 1.554], [1.928, 1.807, 1.802], [0.383, 1.604, 8.662], [3.641, 10.086, 10.631], [2.23, 3.308, 10.461], [10.485, 9.147, 7.688], [4.834, 7.574, 0.512], [6.608, 8.763, 4.866], [5.803, 0.29, 5.555], [0.553, 10.099, 10.115], [9.025, 3.632, 0.442], [0.816, 10.4, 5.542], [8.822, 1.924, 9.11], [4.906, 11.01, 8.209], [0.411, 5.338, 4.461], [9.741, 6.633, 0.709], [4.709, 1.515, 10.383], [4.868, 4.834, 7.427], [8.876, 7.549, 3.4], [9.791, 6.491, 6.17], [3.368, 4.757, 4.8], [7.211, 6.908, 7.346], [0.384, 8.306, 3.437]]}}, "run_times": ["melt and quench on the learned potential PET-MAD-S 1.6, 6 runs (96 to 103 atoms): 3,250 to 7,016 s each on 4 vCPUs (AMD EPYC, Intel Xeon).", "r²SCAN+rVV10 relaxation in VASP, 6 runs (96 to 103 atoms): 324 to 518 s each on 16 vCPUs (AMD EPYC, Intel Xeon).", "r²SCAN response to a field in VASP, 4 runs (96 to 103 atoms): 623 to 1,949 s each on 16 vCPUs (AMD EPYC, Intel Xeon).", "r²SCAN response to a field in VASP (again, by damped steps, as the Born charges had missed their sum rule), 3 runs (99 to 103 atoms): 948 to 2,749 s each on 16 vCPUs (AMD EPYC, Intel Xeon).", "r²SCAN+rVV10 force constants in VASP, 4 runs (96 to 103 atoms): 485 to 705 s each on 16 vCPUs (AMD EPYC, Intel Xeon).", "r²SCAN+rVV10 elastic constants in VASP, 6 runs (96 to 103 atoms): 597 to 1,178 s each on 16 vCPUs (AMD EPYC).", "HSE06 levels in VASP, 4 runs (96 to 103 atoms): 113 to 207 s each on 16 vCPUs (AMD EPYC, Intel Xeon).", "r²SCAN optical spectrum in VASP, 4 runs (96 to 103 atoms): 426 to 812 s each on 16 vCPUs (AMD EPYC, Intel Xeon)."]}